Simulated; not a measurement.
{"formula": "BaBiSe2F", "space_group": "P4/nmm", "property": "point defect", "of": {"defect": "Se vacancy", "site": ["Se", "2c", 0.25, 0.25, 0.8023]}, "method": {"name": "HSE06 supercell at one k-point, with the atoms held where r²SCAN+rVV10 left them after a search in PBEsol, and corrected for its size", "program": "VASP 6.6.1, with our DFT code for the band gap and the permittivities, and pydefect 0.10.1 for the correction", "known_error": "Seven anion vacancies' levels were 0.5 eV from measured ones on average."}, "notes": ["A shallow level's depth isn't the hybrid's own, since the model takes its mass and permittivity from the study in r²SCAN.", "The remaining notes are on the crystal's structure and ground state.", "The ground state's two gaps alone don't show whether spin–orbit coupling has inverted the bands.", "Without spin–orbit coupling, the gap in r²SCAN+rVV10 of a compound of Pb, Bi or Po can be far wider than the real one, as it is in PbTe and Bi₂Te₃.", "With spin–orbit coupling a gap in r²SCAN+rVV10 is usually too narrow, unless the bands are inverted, so it needn't be nearer the real one than the gap without."], "caution": "Some of these results are doubtful; see the notes after them.", "values": {"host_band_gap_eV": 1.05, "stable_charges": [2, 1, 0], "further_charges_may_be_stable": true, "transition_levels": [{"charges": "+2/+1", "above_valence_band_eV": 1.05, "below_conduction_band_eV": 0.0, "kind": "shallow donor"}, {"charges": "+1/0", "above_valence_band_eV": 1.05, "below_conduction_band_eV": 0.0, "kind": "shallow donor"}]}, "structure": {"origin_choice": 2, "cell": {"a": 4.263, "c": 14.737}, "sites": [["Ba", "2c", 0.25, 0.25, 0.1048], ["Bi", "2c", 0.25, 0.25, 0.6254], ["Se", "2c", 0.25, 0.25, 0.3952], ["Se", "2c", 0.25, 0.25, 0.8023], ["F", "2a", 0.75, 0.25, 0]], "relaxed_in": "r²SCAN+rVV10", "starting_structure": "a calculated one, made by putting other elements into a structure from the Materials Project or the Crystallography Open Database and relaxing it with the learned potential PET-OMat"}, "ground_state": {"method": "r²SCAN+rVV10", "program": "our DFT code", "energy_above_hull_meV_per_atom": 26, "magnetic_order": "none"}, "notes_on_the_results": {"notes": ["By its imaginary polar vibration the perfect crystal would distort at 0 K, and these numbers are for the undistorted form.", "Charges from +2 to 0 were calculated, in a supercell of 50 atoms whose images lie 9.5 Å apart. There, at one mean-value k-point, away from Γ, VASP relaxed five defect structures with PBEsol, and then, with r²SCAN+rVV10, the best at each charge that the defect held. A relaxation stops, often at its first step in the second functional, once it is predicted to gain under 4 meV more in the first or 8 meV in the second, and that gain is counted. One that runs out of steps may have up to 50 meV left. The size correction (after Kumagai and Oba) uses a static permittivity taken as 18 to over 200 by axis. In our DFT code's perturbation theory with r²SCAN a polar vibration is imaginary, at 78i cm⁻¹, so the crystal has no static permittivity of its own, and that vibration is taken as real and very soft. Of two sites it is on the one that is lowest at a charge of +2, by 1.39 eV in PBEsol. Its other charges were started only there, and on another site its levels may differ.", "VASP then ran HSE06 on two of the defect's structures and on the perfect cell, with the atoms held. Those are the states that were stable in r²SCAN or might become so, and the hybrid hasn't tested any other charge. The valence-band top is the perfect cell's highest level, moved by r²SCAN's step from its k-point to the true top, and the gap of 1.0 eV is HSE06's by our DFT code. These values leave out spin–orbit coupling, which narrows the ground state's gap by 0.46 eV.", "As the Fermi level rises through the gap, the defect's charge goes from +2 to +1, then 0. (+2/+1) is shallow: no deeper state of its electron was found, and a hydrogen-like model with a calculated band mass of 0.21 free-electron masses binds it by under 0.01 eV. (+1/0) is shallow: no deeper state of its electron was found, and a hydrogen-like model with a calculated band mass of 0.21 free-electron masses binds it by under 0.01 eV. No negative state was found to be stable in the gap.", "Counting from the valence-band top, the study from r²SCAN+rVV10's energies, in the same gap, has (+2/+1) shallow, under 0.01 eV from the conduction-band bottom by a hydrogen-like model; (+1/0) shallow, under 0.01 eV from the conduction-band bottom by a hydrogen-like model.", "At a charge of +2, its nearest Bi (at first 2.61 Å away) moves about 0.55 Å outwards.", "In HSE06 some of the charge is in a band at a charge of +1, so that state is left out.", "No run was made at a negative charge, since the search stops where PBEsol shows no level of the defect's own for more electrons, so such a state isn't ruled out.", "These further numbers aren't settled. A state at a charge of +1 isn't counted, since some of the charge is in a band. If it is counted, then by HSE06's own states, at +2 and +1, (+2/+1) lies 0.56 eV inside the conduction band. The energy of so spread an electron depends on the cell. At its one k-point, the perfect crystal's lowest empty level lies 0.50 eV above the conduction-band bottom, and the electron gains up to 0.10 eV by exchange with itself."]}, "run_times": {"this_property": ["Our DFT code, r²SCAN single point, 2 runs (10 atoms): 9 s (32 k-points) and 13 s (144 k-points) on 4 vCPUs (AMD EPYC).", "Our DFT code, r²SCAN single point with band energies (10 atoms, 100 k-points, bands at 78 k-points): 11 s on 16 vCPUs (AMD EPYC).", "Our DFT code, r²SCAN single point with band energies, 5 runs (10 atoms, 100 k-points): from 10 s (bands at 10 k-points) to 14 s (bands at 17 k-points) on 4 vCPUs (AMD EPYC), summing to 62 s.", "Our DFT code, HSE06 single point with band energies (10 atoms, 98 k-points, bands at 1 k-point): 2.1 min on 16 vCPUs (AMD EPYC).", "Our DFT code, r²SCAN single point with band energies (10 atoms, 98 k-points, bands at 4 k-points): 9 s on 4 vCPUs (Intel Xeon).", "Our DFT code, r²SCAN DFPT Γ-point phonons, permittivity and Born charges with their ground state (10 atoms, 100 k-points, 588-point k-mesh for the density and further k-points of its own for the field's response): 81 s on 16 vCPUs (AMD EPYC).", "pydefect, finite-size charge corrections, 7 runs: 2 to 3 s each on 4 vCPUs (AMD EPYC), summing to 20 s.", "Its runs, timed or not, include those on the perfect crystal, and the semilocal search for the defect's structures."]}}